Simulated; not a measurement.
{"compound": "Hf(C12H14NO)2(NMe2)2", "formula": "C28H40HfN4O2", "g_per_mol": 643.1, "ligands_with_charges_guessed_from_their_bond_lengths": {"C12H14NO": "CC([O-])=CC(C)=Nc1ccc(C)cc1, bound by 1 N and 1 O", "NMe2": "C[N-]C, bound by 1 N"}, "crystal": "The start is a measured structure (at 88 K, Diego Gonzalez-Flores et al., 2013, doi:10.1016/j.ica.2012.10.002; COD 1512971). As it's used here, it's in P2_1/c and is made of molecules, with 4 C28H40HfN4O2 in a primitive cell.", "method": "Plane-wave PAW DFT in VASP 6.6.1, at 520 eV, without spin–orbit coupling. rev-vdW-DF2 relaxed the crystal, with its cell and in its starting symmetry unless a mode at Γ proved clearly unstable, and the free molecule. r²SCAN-D4, r²SCAN+rVV10 and, in all but the dearest crystals, PBE0-D4 are single points on those structures. The compound is taken to stay this crystal and to evaporate whole: melting, other crystal forms, the loss of a ligand and decomposition weren't calculated, so a value doesn't show that it can be sublimed. Each molecule is in a cube that keeps it over 9 Å from its images, with a dipole correction. The crystal's k-mesh is 2×1×1 for its energies, in a primitive cell of 8.9×16.9×18.1 Å, and repeats over at least 10.5 Å for its relaxation. PBE0's exact exchange is cut off at 7 Å in both phases. No larger or smaller molecule was tried in the vapour. Its vibrations weren't calculated, so it has no vapour pressure, and the crystal's stability is untested.", "known_errors": ["In a check against measurements, rev-vdW-DF2 met our marks for enthalpies and temperatures, but missed our mark for changes between like compounds. They're mostly halides, carbonyls, cyclopentadienyls and β-diketonates, with no amide or alkoxide. Some vibrations, single points and gases' shapes were redone after its first scores.", "On 69 measured crystals the enthalpy's mean error was 13% in rev-vdW-DF2, 13% in r²SCAN-D4, 19% in r²SCAN+rVV10 and 11% in PBE0-D4, with biases of +8%, +3%, +17% and +3%. Part of that is the measurements', as two of one compound differ by 13% on average, in the 39 that have several. In rev-vdW-DF2 the change between 92 like pairs was off by 14 kJ/mol (81% of its mean size), with the right sign in 40 of the 53 changes of 10 kJ/mol or more.", "On 29, the kelvins at which a measured pressure is reached were off by 8%, 12%, 8% and 12%, in that order of methods, and the pressures by a mean 1.0, 1.6, 1.0 and 1.7 powers of ten. For the 16 metal-organics, hypothetical packings included, log10 of the calculated pressure over the measured one averaged +1.2, +1.9, +0.1 and +2.4, and 9 M(acac)3's entropies of sublimation were 12 to 20% too high, which r²SCAN+rVV10's high enthalpies offset.", "Hypothetical packings were off by 24% in 25 enthalpies and 15% in 6 temperatures, in rev-vdW-DF2. The worst temperature, ZrBr4's, was off by -44%.", "A second DFT program, our DFT code, repeated 44 early crystals' static energies on the same structures. It differed by a mean 1.5% in r²SCAN+rVV10, but was always lower in rev-vdW-DF2: by 4 to 7% for compounds with carbon, and by up to 18% for halides.", "In small crystals, 680 eV (six tested) or finer grids (five) moved the static energies by 0.6% at most. Another 3 Å on the least vacuum and the mesh's least repeat (eleven) moved them by up to 0.3%, or 2% in SbI3. A larger cell for the vibrations moved six crystals' entropies by up to 1.6%, and their lowest optical modes by up to 7%, but in 39 whose first cell had forces of over 0.04 eV/Å it moved the entropy by up to 6%, and in 17 of those a low mode by 10 to 58%. ", "For a random 30 early molecules of over 35 atoms, a longer search of the gas's shapes, from another seed, gained at most 0.6 kJ/mol (0.3% of the static energy). "], "spin": {"net_unpaired_electrons": "0", "about": "The lowest that was found in r²SCAN, for the molecule in its starting shape. It's held in both phases, with the crystal's molecules parallel.", "others_in_kJ_per_mol_above_it": {"2": 238}}, "sublimation": [{"change": "Hf(C12H14NO)2(NMe2)2, crystal → Hf(C12H14NO)2(NMe2)2, gas", "static_energy_kJ_per_mol": {"rev-vdW-DF2": 165.9, "r²SCAN-D4": 149.8, "r²SCAN+rVV10": 176.0, "PBE0-D4": 139.7, "range": "36.3 kJ/mol, 23% of their mean size"}, "enthalpy_at_298_K_kJ_per_mol_guessed_as_2RT_less": {"rev-vdW-DF2": 160.9, "r²SCAN-D4": 144.9, "r²SCAN+rVV10": 171.0, "PBE0-D4": 134.7, "range": "36.3 kJ/mol, 24% of their mean size"}}], "parts_of_the_first_static_energy_kJ_per_mol": {"parting_the_rigid_molecules_in_rev-vdW-DF2": 179.3, "their_relaxing_in_the_gas_in_rev-vdW-DF2": -13.5, "the_D4_term_of_r²SCAN-D4": 108.0, "the_D4_term_of_PBE0-D4": 170.4}, "in_rev-vdW-DF2": {"mean_bonds_Å": {"measured": {"Hf–O": 2.046, "Hf–N": 2.216}, "relaxed_crystal": {"Hf–O": 2.053, "Hf–N": 2.218}, "gas": {"Hf–O": 2.057, "Hf–N": 2.213}}, "crystal": {"density_g_per_cm3": 1.58, "short_contacts_between_molecules_Å": {"C···H": 2.71, "C···C": 3.36, "H···H": 2.23}, "space_group": "P2_1/c", "hall_symbol": "-P 2ybc", "cell_Å_and_degrees": [18.052, 8.916, 16.937, 90.0, 97.4, 90.0], "fractional_sites": "Hf 0.2354 0.9000 0.2638; O 0.2056 0.8681 0.1437; O 0.2738 0.9731 0.3764; N 0.3321 0.0185 0.2086; N 0.1875 0.1467 0.2626; N 0.3016 0.7072 0.2782; N 0.1311 0.8290 0.2896; C 0.3834 0.2210 0.2973; C 0.4439 0.9791 0.3059; C 0.0848 0.1021 0.1569; C 0.1701 0.3050 0.1414; C 0.4344 0.2721 0.3605; C 0.4946 0.0318 0.3688; C 0.0457 0.1364 0.0827; C 0.1302 0.3388 0.0675; C 0.2917 0.9812 0.0683; C 0.2296 0.2166 0.3992; C 0.3876 0.0739 0.2695; C 0.1473 0.1866 0.1874; C 0.2272 0.9011 0.0750; C 0.2694 0.0890 0.4231; C 0.4909 0.1789 0.3976; C 0.0671 0.2552 0.0366; C 0.3430 0.0352 0.1334; C 0.1897 0.2439 0.3221; C 0.1772 0.8444 0.0037; C 0.3110 0.0745 0.5052; C 0.5462 0.2352 0.4652; C 0.0237 0.2922 0.9571; C 0.4130 0.1112 0.1131; C 0.1482 0.3912 0.3129; C 0.3277 0.6396 0.3544; C 0.3375 0.6391 0.2154; C 0.0822 0.7239 0.2430; C 0.0916 0.9029 0.3480; H 0.3388 0.2944 0.2700; H 0.4471 0.8637 0.2846; H 0.0674 0.0092 0.1922; H 0.2193 0.3713 0.1641; H 0.4294 0.3871 0.3819; H 0.5385 0.9566 0.3963; H 0.9965 0.0696 0.0606; H 0.1486 0.4319 0.0326; H 0.3059 0.0015 0.0086; H 0.2272 0.3043 0.4437; H 0.1666 0.7236 0.0109; H 0.2000 0.8622 0.9473; H 0.1227 0.9013 0.0009; H 0.2993 0.1684 0.5437; H 0.2967 0.9677 0.5324; H 0.3714 0.0710 0.5005; H 0.5280 0.3426 0.4884; H 0.6016 0.2544 0.4459; H 0.5544 0.1549 0.5151; H 0.9947 0.4012 0.9581; H 0.9809 0.2069 0.9387; H 0.0606 0.3007 0.9103; H 0.4194 0.2234 0.1405; H 0.4121 0.1222 0.0484; H 0.4629 0.0465 0.1375; H 0.0976 0.3830 0.2694; H 0.1833 0.4809 0.2922; H 0.1327 0.4273 0.3707; H 0.3103 0.5200 0.3578; H 0.3065 0.7015 0.4031; H 0.3899 0.6413 0.3665; H 0.3237 0.5176 0.2078; H 0.3996 0.6450 0.2277; H 0.3205 0.6944 0.1578; H 0.0609 0.6367 0.2809; H 0.1110 0.6681 0.1975; H 0.0317 0.7807 0.2116; H 0.0689 0.8209 0.3879; H 0.0427 0.9689 0.3196; H 0.1283 0.9809 0.3852"}, "gas": {"Hf(C12H14NO)2(NMe2)2": {"search": "The learned potential OrbMol-v2 relaxed 40 shaken starts, with any groups turned, and no other isomer tried. DFT relaxed the shape that it has in the crystal's start, and the potential's lowest. The second ended lower, by 0.4 kJ/mol.", "ligand_atoms_at_bonding_distance": "Hf has 4 N and 2 O", "dipole_D": 3.94, "structure_Å": "Hf -0.844 0.043 0.595; O -1.764 0.284 -1.229; O 0.549 -0.222 2.086; N 0.282 -1.529 -0.747; N 0.901 1.468 -0.088; N -2.134 -1.453 1.218; N -1.757 1.652 1.527; C 0.947 -3.210 0.907; C 2.645 -1.874 -0.164; C 1.164 1.679 -2.522; C -0.318 3.178 -1.350; C 1.933 -3.845 1.661; C 3.623 -2.511 0.600; C 0.815 2.284 -3.729; C -0.655 3.779 -2.562; C -0.871 -1.189 -2.845; C 2.466 1.107 1.720; C 1.297 -2.222 -0.022; C 0.605 2.125 -1.319; C -1.725 -0.175 -2.449; C 1.740 0.174 2.438; C 3.286 -3.506 1.527; C -0.100 3.343 -3.773; C 0.089 -1.844 -2.019; C 2.054 1.734 0.507; C -2.682 0.473 -3.407; C 2.277 -0.452 3.692; C 4.339 -4.158 2.384; C -0.511 3.962 -5.083; C 0.896 -2.946 -2.669; C 3.009 2.746 -0.085; C -2.746 -2.468 0.388; C -2.482 -1.626 2.615; C -3.176 1.916 1.374; C -1.111 2.666 2.332; H -0.107 -3.464 1.038; H 2.921 -1.084 -0.868; H 1.864 0.839 -2.506; H -0.775 3.509 -0.415; H 1.642 -4.618 2.379; H 4.671 -2.221 0.479; H 1.258 1.917 -4.660; H -1.374 4.604 -2.567; H -0.934 -1.518 -3.882; H 3.443 1.390 2.113; H -2.465 1.553 -3.451; H -3.712 0.365 -3.030; H -2.616 0.046 -4.416; H 3.277 -0.080 3.949; H 1.587 -0.256 4.529; H 2.318 -1.545 3.555; H 4.079 -5.201 2.616; H 4.452 -3.629 3.346; H 5.322 -4.150 1.890; H -1.414 3.473 -5.488; H 0.280 3.863 -5.841; H -0.745 5.031 -4.968; H 0.442 -3.253 -3.619; H 0.977 -3.819 -2.004; H 1.926 -2.610 -2.872; H 2.471 3.643 -0.427; H 3.521 2.331 -0.969; H 3.773 3.038 0.647; H -2.436 -3.497 0.684; H -2.477 -2.332 -0.671; H -3.855 -2.442 0.464; H -2.034 -0.829 3.229; H -2.124 -2.602 3.013; H -3.582 -1.599 2.769; H -3.364 2.883 0.857; H -3.689 1.971 2.359; H -3.657 1.120 0.785; H -1.554 2.719 3.351; H -1.216 3.684 1.892; H -0.036 2.460 2.443"}}}, "run_times": ["r²SCAN single point on a molecule, to choose its spin, in VASP, 2 runs (75 atoms): 70 to 710 s each on 32 vCPUs (AMD EPYC).", "rev-vdW-DF2 relaxation of a crystal and its cell in VASP (300 atoms): 3,169 s on 32 vCPUs (AMD EPYC).", "single points on a crystal, up to r²SCAN+rVV10, in VASP (300 atoms): 865 s on 32 vCPUs (AMD EPYC).", "single points on a crystal, up to PBE0, in VASP (300 atoms): 4,428 s on 32 vCPUs (AMD EPYC).", "rev-vdW-DF2 single point on a molecule in its crystal's shape, in VASP (75 atoms): 191 s on 32 vCPUs (AMD EPYC).", "a search of a molecule's shapes, with the learned potential OrbMol-v2 (75 atoms): 221 s on 8 vCPUs (Intel Xeon).", "rev-vdW-DF2 relaxation of a molecule in VASP, 2 runs (75 atoms): 707 to 1,117 s each on 32 vCPUs (AMD EPYC).", "single points on a molecule, up to r²SCAN+rVV10, in VASP (75 atoms): 613 s on 32 vCPUs (Intel Xeon).", "single points on a molecule, up to PBE0, in VASP (75 atoms): 469 s on 32 vCPUs (AMD EPYC)."]}